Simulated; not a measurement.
{"material": "amorphous Ge₂₆Sn₅Se₆₉", "family": "selector and phase-change alloys", "design": {"base": "Se", "second": "Ge", "second_percent": 26, "third": "Sn", "third_percent": 5, "fourth": null, "fourth_percent": 0}, "nominal_atomic_percent": {"Ge": 26.0, "Se": 69.0, "Sn": 5.0}, "method": "One cell of this glass, which learned potentials quenched from the melt and DFT then relaxed. One cell's values scatter about the glass's. The melts were cooled under a load, which was chosen to bring six trial glasses near their measured densities. So fast a quench leaves more disorder than a real glass has, and the composition may really crystallise or unmix. VASP then calculated the cells in r²SCAN+rVV10 at one k-point, without spin. A learned potential proposes how the ions follow a strain or a field, and directions in which it slides are pinned. That can leave one cell's modulus a fifth too high. The moduli are Voigt's averages, an upper bound. Neighbours are counted within 0.4 Å of the sum of their covalent radii but not across four-membered rings, and their means are over the atoms. The mean bond length averages each kind of bond's median. The formation energy is from the elements' crystals and molecules, with no correction. The electrons' responses are plain r²SCAN's. The spectrum is of independent electrons on a finer mesh, with the empty bands raised by HSE06's shift. Tauc's line is fitted where α is 100,000 to 400,000 per cm. The index is at 1550 nm, from that spectrum alone. The index leaves out the defects' absorption, below the Tauc gap or under 0.25 eV in r²SCAN. A nearly gapless cell's index can be a fifth from the others'.", "check_against_measurements": {"summary": "Against measurements on chalcogenide films and glasses, this method's mean error, and its root-mean-square error in a change, were: density 3% low and 4% (32 cases, and 1 with no value); Young's modulus 14% low and 20% (32 cases); index 7% high and 11% (18 cases); dielectric constant κ 4% high and 24% (8 cases, and 2 with no value); Tauc gap 22% low and 29% (27 cases). Over amorphous materials of all sorts, they were 1% high and 2% for 50 bond lengths, and 1% high and 13% for 53 coordination numbers. Between like materials the Tauc gap did no better than predicting no change. There were too few cases to judge dielectric constant κ. No formation energy or thermal conductivity was compared.", "properties": {"density": {"bar": "met", "least_change_taken_as_resolved": "10%"}, "Young's modulus": {"bar": "missed, with an error in a change of 20%, against a bar of 13% and 44% for predicting no change", "least_change_taken_as_resolved": "22%"}, "refractive index": {"bar": "missed, with an error in a change of 11%, against a bar of 3.5% and 22% for predicting no change", "least_change_taken_as_resolved": "13%"}, "mean bond length": {"bar": "missed, with an error in a change of 2.7% among films, against a bar of 2% and 22% for predicting no change", "least_change_taken_as_resolved": "4%"}, "mean coordination number": {"bar": "missed, with an error in a change of 13% (15% among films), against a bar of 10% and 69% for predicting no change", "least_change_taken_as_resolved": "17%"}}, "failed": {"Tauc gap, between like materials": "an error in a change of 29%, against a bar of 9% and 24% for predicting no change"}}, "atoms_in_the_cell": {"Ge": 26, "Se": 69, "Sn": 5}, "density_g_per_cm3": 4.434, "youngs_modulus_gpa": 19.598, "mean_coordination": 2.58, "mean_bond_length_angstrom": 2.415, "formation_energy_ev_per_atom": -0.193, "static_dielectric_constant": 9.69, "refractive_index": 2.608, "tauc_gap_ev": 1.552, "bulk_modulus_gpa": 13.533, "shear_modulus_gpa": 7.786, "electronic_dielectric_constant": 6.676, "hse06_gap_between_levels_at_gamma_ev": 1.78, "failures": [], "structure_from_the_learned_potential": {"cubic_cell_side_angstrom": 14.352, "positions_angstrom": {"Ge": [[1.035, 9.176, 7.782], [13.304, 11.897, 6.863], [8.593, 7.164, 11.955], [11.618, 13.38, 9.731], [13.798, 6.082, 8.653], [8.841, 13.961, 2.669], [8.882, 6.087, 1.356], [12.27, 7.268, 11.588], [10.572, 8.791, 14.345], [4.228, 10.342, 12.074], [0.713, 7.276, 1.487], [3.571, 12.841, 3.169], [1.381, 3.332, 8.569], [5.615, 12.914, 11.136], [5.994, 4.464, 6.943], [12.653, 14.338, 4.032], [7.533, 7.344, 8.421], [6.778, 0.085, 0.079], [1.799, 3.705, 1.855], [7.907, 10.072, 7.183], [13.243, 13.648, 12.308], [4.242, 1.981, 0.891], [13.62, 10.115, 13.346], [4.683, 1.571, 8.793], [0.589, 9.884, 4.061], [8.338, 1.06, 10.024]], "Se": [[2.467, 8.41, 9.554], [13.156, 6.173, 4.666], [13.869, 14.084, 10.05], [10.344, 2.438, 5.085], [7.511, 12.243, 7.854], [0.989, 11.544, 7.984], [4.194, 4.276, 1.86], [2.036, 10.162, 11.113], [4.7, 11.9, 4.988], [9.375, 8.326, 1.931], [13.33, 7.967, 3.038], [11.503, 11.428, 8.41], [3.91, 0.087, 10.402], [1.924, 1.765, 0.51], [4.903, 8.535, 13.468], [10.989, 6.62, 5.392], [1.372, 3.375, 4.173], [0.483, 12.181, 13.276], [5.975, 2.636, 5.399], [13.431, 2.668, 8.668], [4.47, 5.986, 5.965], [4.466, 12.468, 13.159], [11.904, 6.872, 13.88], [7.76, 5.687, 13.651], [5.052, 0.37, 2.474], [10.329, 6.36, 10.516], [5.633, 2.159, 13.442], [8.171, 5.285, 7.323], [7.482, 5.38, 3.156], [7.823, 13.691, 11.613], [11.954, 10.606, 0.588], [1.089, 8.648, 13.921], [9.411, 8.746, 8.459], [8.958, 10.266, 5.045], [7.986, 12.003, 1.55], [3.83, 4.876, 10.684], [13.984, 5.763, 11.016], [11.001, 12.998, 3.0], [6.006, 8.627, 7.153], [5.548, 3.773, 9.443], [0.297, 5.059, 0.681], [1.882, 8.526, 5.712], [9.072, 9.385, 12.592], [13.151, 8.243, 8.033], [8.407, 1.489, 1.38], [10.815, 3.171, 11.741], [2.176, 3.256, 10.84], [12.847, 9.547, 11.173], [11.047, 12.816, 11.956], [6.923, 1.146, 8.05], [2.88, 1.958, 7.23], [6.615, 7.041, 10.604], [1.7, 13.529, 4.442], [13.194, 14.228, 6.36], [13.221, 1.29, 13.643], [5.747, 10.723, 10.276], [1.537, 5.511, 7.684], [6.1, 8.848, 3.058], [12.36, 4.493, 7.595], [12.747, 10.48, 5.126], [8.543, 3.087, 11.314], [7.6, 13.943, 4.652], [2.771, 7.341, 2.644], [2.795, 11.395, 1.452], [10.969, 1.775, 13.713], [10.314, 0.754, 8.696], [12.394, 2.332, 3.858], [0.119, 13.683, 2.679], [10.789, 4.715, 1.682]], "Sn": [[4.177, 9.226, 1.5], [6.909, 11.258, 3.765], [9.613, 12.896, 6.22], [3.875, 3.905, 4.548], [9.809, 4.73, 4.027]]}}, "structure_relaxed_by_dft": {"cubic_cell_side_angstrom": 14.374, "positions_angstrom": {"Ge": [[1.06, 9.148, 7.843], [13.291, 11.849, 6.878], [8.655, 7.275, 11.917], [11.552, 13.468, 9.729], [13.886, 6.081, 8.705], [8.794, 14.039, 2.65], [9.051, 6.232, 1.286], [12.329, 7.384, 11.547], [10.64, 8.954, 14.287], [4.351, 10.304, 12.174], [0.782, 7.303, 1.418], [3.562, 12.869, 3.091], [1.354, 3.278, 8.782], [5.618, 12.896, 11.174], [6.501, 4.648, 6.108], [12.674, 0.009, 4.053], [7.48, 7.404, 8.465], [6.733, 0.027, 0.04], [1.836, 3.869, 1.963], [7.797, 10.143, 7.203], [13.232, 13.732, 12.316], [4.114, 1.916, 0.876], [13.721, 10.225, 13.309], [4.667, 1.642, 9.061], [0.634, 9.811, 4.185], [8.236, 1.169, 9.994]], "Se": [[2.484, 8.422, 9.645], [13.118, 6.213, 4.608], [13.809, 14.17, 10.021], [10.226, 2.359, 4.926], [7.384, 12.328, 7.821], [0.968, 11.519, 7.994], [4.261, 4.1, 1.896], [2.184, 10.274, 11.12], [4.608, 11.856, 4.92], [9.472, 8.481, 1.87], [13.4, 8.001, 2.967], [11.457, 11.476, 8.428], [3.892, 13.993, 9.955], [1.767, 1.713, 0.892], [4.872, 8.464, 13.564], [10.923, 6.575, 5.306], [1.288, 4.144, 4.188], [0.522, 12.301, 13.229], [6.994, 2.762, 5.008], [13.399, 2.683, 8.679], [4.42, 5.498, 5.842], [4.498, 12.441, 13.241], [11.988, 7.039, 13.852], [7.92, 5.79, 13.625], [5.108, 0.254, 2.354], [10.39, 6.468, 10.481], [5.333, 1.833, 13.299], [8.238, 5.343, 7.486], [7.576, 5.454, 2.981], [7.758, 13.846, 11.644], [12.041, 10.764, 0.509], [1.15, 8.748, 13.916], [9.316, 8.88, 8.538], [8.929, 10.324, 5.088], [7.995, 12.037, 1.538], [3.505, 4.532, 11.395], [13.965, 5.762, 11.065], [10.977, 13.1, 3.004], [5.965, 8.604, 7.107], [5.339, 3.66, 10.086], [0.521, 5.142, 0.468], [1.904, 8.374, 5.816], [9.133, 9.515, 12.531], [13.193, 8.214, 8.034], [8.276, 1.545, 1.376], [10.8, 3.118, 11.766], [1.877, 2.924, 11.108], [12.959, 9.643, 11.125], [11.045, 12.873, 11.968], [6.831, 1.425, 8.072], [2.847, 1.872, 7.479], [6.629, 7.054, 10.667], [1.745, 13.754, 4.338], [13.217, 14.176, 6.375], [13.177, 1.325, 13.693], [5.971, 10.654, 10.467], [1.686, 5.457, 7.941], [6.124, 8.926, 3.041], [12.477, 4.543, 7.544], [12.738, 10.365, 5.199], [8.533, 3.166, 11.316], [7.568, 13.935, 4.657], [2.797, 7.369, 2.665], [2.691, 11.386, 1.434], [10.914, 1.75, 13.75], [10.218, 0.776, 8.661], [12.517, 2.371, 4.124], [0.028, 13.48, 2.719], [10.96, 4.833, 1.62]], "Sn": [[4.145, 9.26, 1.541], [6.905, 11.333, 3.771], [9.589, 12.948, 6.281], [3.811, 3.053, 4.685], [9.836, 4.662, 3.887]]}}, "run_times": ["melt and quench on a learned NEP in LAMMPS, and an anneal on PET-MAD-S 1.6, 6 runs (100 atoms): 785 to 1,139 s each on 4 vCPUs (AMD EPYC, Intel Xeon).", "r²SCAN+rVV10 relaxation in VASP, 6 runs (100 atoms): 643 to 2,071 s each on 16 vCPUs (AMD EPYC, Intel Xeon).", "r²SCAN response to a field in VASP, 4 runs (100 atoms): 976 to 2,341 s each on 16 vCPUs (AMD EPYC, Intel Xeon).", "r²SCAN+rVV10 force constants in VASP, 4 runs (100 atoms): 427 to 822 s each on 16 vCPUs (AMD EPYC, Intel Xeon).", "r²SCAN+rVV10 elastic constants in VASP, 6 runs (100 atoms): 734 to 1,000 s each on 16 vCPUs (AMD EPYC, Intel Xeon).", "HSE06 levels in VASP, 4 runs (100 atoms): 191 to 368 s each on 16 vCPUs (AMD EPYC, Intel Xeon).", "r²SCAN optical spectrum in VASP, 4 runs (100 atoms): 358 to 780 s each on 16 vCPUs (AMD EPYC, Intel Xeon)."]}